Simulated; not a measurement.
{"formula": "Mg3HfRh4", "space_group": "R-3m", "property": "relaxed structure and formation energy", "method": {"name": "r²SCAN", "program": "dft", "known_error": "On alloys and other crystals with few anions or none in our tests, it missed measured formation enthalpies by 0.05 eV per atom and volumes by 1.5% on average. Its competing phases and elements may have used any of our builds. Put on one zero, their energies agreed within 0.13 meV per atom in nine of ten, but about one magnetic run in fifty ended in another state."}, "notes": ["A learned potential took the relaxation's first steps, and DFT finished it. No distortion of lower symmetry was looked for, except any that an order of spins or orbitals brings, so the crystal may be unstable against one.", "The values with spin–orbit coupling rest on a further run, with no atom moved. All the others leave it out.", "The hull is built from a list of measured and predicted phases of these elements, in the same method. Most of those were relaxed by a learned potential and then loosely by DFT, which in a few left the potential's cell as it was.", "In our tests the cohesive energies of 22 transition metals missed by 0.4 eV per atom on average, and a compound carries its elements' errors in proportion.", "The states at the Fermi level are averaged over about 0.1 eV.", "A label such as Mg1 counts that element's sites, in the structure's order.", "The formation energy is relative to hcp Mg, hcp Hf and fcc Rh."], "caution": "Some of these results are doubtful; see the notes after them.", "structure": {"cell": {"a": 4.434, "c": 21.607}, "sites": [["Mg", "3a", 0, 0, 0], ["Mg", "6c", 0, 0, 0.2531], ["Hf", "3b", 0, 0, 0.5], ["Rh", "6c", 0, 0, 0.1255], ["Rh", "6c", 0, 0, 0.3764]], "relaxed_in": "r²SCAN", "before_relaxation": {"source": "a calculated one from the Alexandria database", "space_group": "R-3m", "cell": {"a": 4.467, "c": 21.795}, "sites": [["Mg", "3a", 0, 0, 0], ["Mg", "6c", 0, 0, 0.2531], ["Hf", "3b", 0, 0, 0.5], ["Rh", "6c", 0, 0, 0.1257], ["Rh", "6c", 0, 0, 0.3765]]}}, "values": {"formation_energy_eV_per_atom": -0.735, "energy_above_hull_meV_per_atom": 0, "cohesive_energy_eV_per_atom": 4.89, "band_gap_eV": 0.0, "states_at_fermi_level_per_eV_per_atom": 0.39, "unenhanced_sommerfeld_coefficient_mJ_per_K2_per_mol_of_atoms": 0.92, "density_g_per_cm3": 8.98, "volume_Å3_per_atom": 15.33, "magnetic_order": "none", "formation_energy_with_spin_orbit_eV_per_atom": -0.734, "band_gap_with_spin_orbit_eV": 0.0, "states_at_fermi_level_with_spin_orbit_per_eV_per_atom": 0.39, "dimensions_of_bonding": 3, "is_polar": false, "nearest_neighbours_Å": {"Mg–Rh": 2.66, "Hf–Rh": 2.67}, "neighbours": {"Mg1": "8 Rh (2 at 2.71 and 6 at 2.72 Å) and 6 Mg at 3.09 Å", "Mg2": "8 Rh at 2.66 to 2.76 Å, 3 Mg at 3.09 Å and 3 Hf at 3.17 Å", "Hf": "8 Rh (2 at 2.67 and 6 at 2.71 Å) and 6 Mg at 3.17 Å", "Rh1": "3 Hf at 2.71 Å, 5 Mg (1 at 2.71, 3 at 2.74 and 1 at 2.76 Å) and 6 Rh at 3.12 Å", "Rh2": "7 Mg (1 at 2.66, 3 at 2.68 and 3 at 2.72 Å), 1 Hf at 2.67 Å and 6 Rh (3 at 3.12 and 3 at 3.16 Å)"}, "lowest_mixture_of_other_formulas": [{"formula": "Mg5HfRh6", "space_group": "Cmmm", "share_of_atoms": 0.5, "formation_energy_eV_per_atom": -0.658, "structure_is_from": "Alexandria"}, {"formula": "Mg2HfRh3", "space_group": "P-3m1", "share_of_atoms": 0.5, "formation_energy_eV_per_atom": -0.805, "structure_is_by_analogy": true}], "energy_above_that_mixture_meV_per_atom": -4}, "notes_on_the_results": {"notes": ["Another structure of this formula, one from OQMD in space group P4/mmm, lies 3 meV per atom below the crystal, which counts as a tie, and has nearly the same volume.", "No lower state came from starting with parallel spins."]}, "run_times": {"relaxation_and_ground_state": ["The learned potential PET-MAD, first guess at the structure, which DFT may not use (8 atoms): 17 s on 4 vCPUs (AMD EPYC).", "r²SCAN single point, 5 runs (8 atoms): from 7 s (256 k-points, light settings) to 15 s (864 k-points) on 4 vCPUs (AMD EPYC), summing to 54 s.", "r²SCAN relaxation (8 atoms, 338 k-points, 5 steps): 15 s on 4 vCPUs (AMD EPYC).", "r²SCAN single point with band energies (8 atoms, 392 k-points, bands at 180 k-points): 20 s on 4 vCPUs (AMD EPYC).", "r²SCAN single point with density of states (8 atoms, 196 k-points, 1,568-point k-mesh for the density of states): 17 s on 4 vCPUs (AMD EPYC).", "r²SCAN+SOC single point with density of states (8 atoms, 196 k-points, 1,568-point k-mesh for the density of states): 18 s on 16 vCPUs (AMD EPYC).", "Together these used 13 vCPU-minutes."]}}